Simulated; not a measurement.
{"film": "amorphous In–Zn oxide (In:Zn = 1:1)", "defect": "an oxygen vacancy", "method": "Plane-wave PAW DFT in VASP 6.6.1, with the potentials In_d, Ga_d_GW, Zn, O and H, at 450 eV, in a periodic amorphous cell of about 72 metal atoms, made self-consistent at the one k-point (¼, ¼, ¼). Each run begins with a rough one in PBEsol, which in a charged cell gives a BRMIX warning, as it starts from neutral atoms. Every run is a single point at a structure that r²SCAN relaxed in our DFT code, in a cell that a learned potential had quenched. A defect's structure is a minimum from a search about one site. It needn't be the lowest there, nor its charge the stable one. The cell has one defect for about 100 O, and a uniform background cancels any charge. Its O are matched to the perfect film's by the least movement, which also names any vacant site, and a distance from the defect is from the nearest of that site and its H. The O K edge is the absorption of X-rays by one O's 1s electron, in the dipole approximation, as the mean of three polarisations. The cell is made self-consistent, without spin, with a whole 1s electron or half of one taken from that O and from the cell, in the meta-GGA r²SCAN or LAK. With that density held, the empty levels are found at four special k-points. A line's energy is its level, plus the cost in total energy of the whole hole in the same functional, plus one constant for each method, which puts crystalline ZnO's highest peak at 537.6 eV, the median of seven published spectra, which span 1.1 eV. Lines are Gaussians, 1 eV wide at half height, and there are no vibrations or excitations of a second electron. Everything is for 528 to 548 eV. The edge is where the cross-section first reaches 0.25 Mb, the mean energy is weighted by it, and a peak is a maximum that stands out by 3% of the highest. An initial-state shift is the depth of r²SCAN's 1s level with no hole, less the mean in the perfect cell. For that, the levels of the half of the atoms that lie furthest from the defect are aligned with the perfect cell's. The O is the hydroxyl's, or at a vacancy the one within 4 Å whose level the vacancy changes most, up or down. It's compared with the O at the same site of the perfect film. A film's spectrum would be the mean over all its O. The initial-state shifts aren't corrected for the charged defect's periodic images or background. In, Ga and Zn count as bonded to O within 2.65, 2.35 and 2.5 Å, and to H within 2.45, 2.2 and 2.25, and H to O within 1.3.", "film's_making": "The film is modelled by 7 cubic, periodic and stoichiometric cells of 162 atoms, with no surface and no hydrogen of their own. A learned potential cooled each from a melt, at 10 K/ps from 1,900 to 700 K, at no pressure. 5 more of this film's cells were dropped for beginning to crystallise. r²SCAN relaxed the cells to zero pressure, though a cube keeps a shear stress of about 1 GPa, and aged them: it put a vacancy (neutral, and +2) or a proton at each O, or a hydride beside each metal atom, relaxed, undid that and relaxed again, and kept any form that was over 0.04 eV lower with no O–O or metal–metal bond. A wider search can still find lower ones. A sputtered or ALD film isn't made so, and its structure may differ.", "known_errors": "At three sites in r²SCAN with a whole hole, a 3×3×3 mesh in place of the four k-points changed the cross-section by 1% on average, and moved the edge and peaks by at most 0.1 eV, though a faint peak can come or go. No larger cell was tried, and no second code has repeated a spectrum.", "lab_check": "Six measured peaks of crystalline β-Ga₂O₃, In₂O₃ and Mg(OH)₂ were compared with our nearest ones. On the scale that we had fixed beforehand, from the highest peaks of ZnO and MgO, r²SCAN's with a whole hole were 1.0 eV off on average, or 30% of the peaks' spacing, which misses our bar of 15%. That matched different peaks of MgO, so after seeing the spectra we set the scale here on ZnO alone. On it the miss is 0.5 eV (15%) with a whole hole in either functional, which is no fresh test. Half a hole does as well on the oxides, but gives no separate first peak in the hydroxide. The heights weren't checked, and we found no measured spectrum of a film like these or of a defect.", "series": "O K edges: oxygen vacancies in amorphous In–Zn oxide (In:Zn = 1:1)", "cell": {"name": "cell 1, site 97", "atoms_with_no_defect": "In36 Zn36 O90", "side_Å": 12.82, "film's_density_g/cm³": 6.32}, "charge": "+2", "metals_about_the_vacant_site_in_the_perfect_film": "In2Zn2", "atoms_within_4_Å_of_the_defect_or_described_below,_by_their_numbers_in_this_cell,_xyz_in_Å": "the vacant site: 0.00 0.00 0.00; Zn 43: -1.19 0.50 1.60; O 90: 0.77 -0.06 1.99; In 21: 2.22 0.07 0.55; O 160: -1.18 2.07 0.34; In 28: -1.02 1.59 -1.66; O 140: 1.85 1.93 -0.28; O 81: 2.27 -1.34 -1.01; Zn 56: 0.78 -2.69 -1.03; O 108: 0.29 -2.91 0.82; O 153: -2.57 0.13 -1.64; Zn 57: 0.47 3.03 0.68; Zn 53: 0.32 -1.95 2.52; O 97: -2.77 -0.57 1.53; O 73: -0.55 -2.22 -2.33; O 115: 0.05 0.89 -3.37; In 4: -2.58 -2.05 -1.79; O 92: -1.15 1.54 3.23; Zn 48: 0.31 -1.01 -3.65", "O": "atom 140", "is": "the most changed O within 4 Å", "neighbours_(and_how_many_O_each_metal_has)": "Zn at 2.01 Å (4 O), In at 2.07 Å (4 O), In at 2.20 Å (6 O)", "from_the_defect_Å": 2.69, "in_the_perfect_film": "Zn at 1.95 Å (4 O), In at 2.05 Å (5 O), In at 2.11 Å (6 O)", "moved_from_there_Å": 0.38, "initial-state_shift_in_r²SCAN_eV": 0.39, "of_which_the_change_from_the_perfect_film_eV": 0.43, "absorption_in_the_perfect_film": {"cross-section_in_Mb_at_every_0.5_eV_from_528_eV": {"r²SCAN, whole hole": "0.00 0.00 0.00 0.00 0.01 0.04 0.12 0.28 0.51 0.78 0.92 0.93 0.89 0.74 0.57 0.56 0.65 0.70 0.72 0.78 0.72 0.60 0.51 0.47 0.44 0.41 0.37 0.35 0.37 0.41 0.44 0.44 0.43 0.44 0.47 0.49 0.49 0.45 0.41 0.40 0.39", "r²SCAN, half a hole": "0.00 0.00 0.00 0.01 0.03 0.08 0.17 0.33 0.56 0.80 0.92 0.94 0.91 0.81 0.71 0.72 0.78 0.79 0.88 0.94 0.87 0.75 0.66 0.61 0.56 0.51 0.45 0.45 0.47 0.50 0.51 0.49 0.48 0.51 0.53 0.56 0.54 0.49 0.49 0.48 0.45", "LAK, whole hole": "0.00 0.00 0.00 0.00 0.01 0.05 0.14 0.31 0.54 0.81 0.93 0.93 0.86 0.69 0.53 0.54 0.63 0.68 0.70 0.75 0.69 0.57 0.49 0.45 0.43 0.40 0.37 0.34 0.36 0.40 0.43 0.43 0.43 0.43 0.46 0.49 0.48 0.43 0.40 0.39 0.38"}, "peaks_in_eV_(and_Mb)": {"r²SCAN, whole hole": "533.2 (0.93), 537.5 (0.78), 545.7 (0.50)", "r²SCAN, half a hole": "533.3 (0.94), 537.5 (0.94), 542.9 (0.51), 545.6 (0.56)", "LAK, whole hole": "533.2 (0.93), 537.5 (0.75), 545.6 (0.49)"}, "edge_eV": {"r²SCAN, whole hole": 531.42, "r²SCAN, half a hole": 531.29, "LAK, whole hole": 531.35}, "mean_energy_eV": {"r²SCAN, whole hole": 538.63, "r²SCAN, half a hole": 538.71, "LAK, whole hole": 538.57}}, "absorption_with_the_defect": {"cross-section_in_Mb_at_every_0.5_eV_from_528_eV": {"r²SCAN, whole hole": "0.00 0.00 0.00 0.00 0.02 0.08 0.21 0.40 0.65 0.84 0.92 0.90 0.88 0.75 0.55 0.53 0.66 0.76 0.74 0.74 0.76 0.69 0.56 0.50 0.45 0.40 0.35 0.30 0.28 0.31 0.36 0.36 0.34 0.34 0.35 0.33 0.33 0.34 0.36 0.38 0.41", "r²SCAN, half a hole": "0.00 0.00 0.00 0.01 0.04 0.12 0.27 0.49 0.73 0.91 0.94 0.95 0.93 0.82 0.68 0.71 0.83 0.85 0.87 0.95 0.98 0.86 0.76 0.66 0.57 0.51 0.43 0.35 0.37 0.42 0.42 0.40 0.40 0.41 0.39 0.37 0.37 0.38 0.40 0.42 0.43", "LAK, whole hole": "0.00 0.00 0.00 0.00 0.03 0.11 0.24 0.43 0.67 0.82 0.89 0.89 0.87 0.71 0.52 0.51 0.65 0.75 0.73 0.72 0.72 0.65 0.53 0.48 0.44 0.38 0.34 0.30 0.27 0.30 0.35 0.36 0.34 0.34 0.35 0.34 0.33 0.34 0.36 0.38 0.39"}, "peaks_in_eV_(and_Mb)": {"r²SCAN, whole hole": "533.0 (0.92), 536.6 (0.77), 537.9 (0.76), 543.1 (0.37)", "r²SCAN, half a hole": "533.6 (0.95), 537.8 (0.99), 542.7 (0.43)", "LAK, whole hole": "533.7 (0.89), 536.6 (0.75), 543.2 (0.36)"}, "edge_eV": {"r²SCAN, whole hole": 531.13, "r²SCAN, half a hole": 530.94, "LAK, whole hole": 531.05}, "mean_energy_eV": {"r²SCAN, whole hole": 538.06, "r²SCAN, half a hole": 538.1, "LAK, whole hole": 538.03}}, "change_from_the_perfect_film_eV": {"edge": {"r²SCAN, whole hole": -0.29, "r²SCAN, half a hole": -0.35, "LAK, whole hole": -0.3}, "mean energy": {"r²SCAN, whole hole": -0.57, "r²SCAN, half a hole": -0.61, "LAK, whole hole": -0.54}}, "run_times": ["r²SCAN ground state, with core levels and field gradients, in VASP, 2 runs (161 to 162 atoms): 546 to 723 s each on 16 vCPUs (Intel Xeon).", "r²SCAN single point with a core hole, and its absorption at that density, in VASP, 2 runs (161 to 162 atoms): 1,648 to 2,218 s each on 16 vCPUs (AMD EPYC, Intel Xeon).", "r²SCAN single point with half a core hole, and its absorption at that density, in VASP, 2 runs (161 to 162 atoms): 1,327 to 1,601 s each on 16 vCPUs (AMD EPYC, Intel Xeon).", "LAK single point with a core hole, and its absorption at that density, in VASP, 2 runs (161 to 162 atoms): 3,468 to 3,587 s each on 16 vCPUs (AMD EPYC).", "LAK ground state, with core levels and field gradients, in VASP, 2 runs (161 to 162 atoms): 742 to 934 s each on 16 vCPUs (AMD EPYC)."]}